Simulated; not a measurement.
{"formula": "NiRh6Pt5", "space_group": "Immm", "property": "magnetocrystalline anisotropy and orbital moments", "method": {"name": "r²SCAN with spin–orbit coupling, in the projected form, by second variation, summed by tetrahedra, without the spins' canting", "program": "dft", "known_error": "On 20 ferromagnetic metals in our tests, given their measured structures and orders, it had the measured easy direction for 16 and the anisotropy constant within a factor of two for 10, but another order can reverse its sign. r²SCAN has no unique form for spins that can tilt. On 60 random magnets with small cells, in the DFT code but with smearing, older PAW data and coarser k-meshes, the spin–orbit part in its multicollinear form, which we trust less, differed from the projected form's by a median of 21%, and had the other sign for 6."}, "notes": ["The anisotropy field is 2K/M, the magnetic hardness is √(K/μ₀M²), and the bound on the energy product is for a coercivity as large as that field.", "With so heavy an element, second variation can be a third off a self-consistent result.", "The anisotropy is for 0 K, and includes the dipolar energy. We haven't tested the orbital moments against measurements.", "An element's sites are numbered as they come in the structure.", "The remaining notes are on the crystal's structure and ground state.", "r²SCAN can give a metal moments that are too large, or that the real one lacks, and can choose the wrong order."], "structure": {"cell": {"a": 3.839, "b": 7.723, "c": 11.508}, "sites": [["Ni", "2a", 0, 0, 0], ["Rh", "4h", 0, 0.2565, 0.5], ["Rh", "8l", 0, 0.2465, 0.1651], ["Pt", "2d", 0.5, 0, 0.5], ["Pt", "4i", 0, 0, 0.3347], ["Pt", "4j", 0.5, 0, 0.1625]], "relaxed_in": "r²SCAN", "starting_structure": "a calculated one from the Alexandria database"}, "values": {"anisotropy_constant_MJ_per_m3": 1.69, "anisotropy_energy_meV_per_magnetic_atom": 1.8, "easy_axis": "b", "hard_axis": "a", "direction_is_clear_of_the_k_point_error": true, "anisotropy_field_T": 12, "magnetic_hardness_parameter": 4.16, "bound_on_the_energy_product_kJ_per_m3": 24, "spin_magnetisation_T": 0.35, "orbital_moments_μB": {"spins along b": {"Ni": 0.029, "Rh1": 0.056, "Rh2": 0.049, "Pt1": 0.025, "Pt2": 0.029, "Pt3": 0.045}, "spins along c": {"Ni": 0.043, "Rh1": 0.052, "Rh2": 0.045, "Pt1": 0.057, "Pt2": 0.033, "Pt3": 0.025}}}, "ground_state": {"method": "r²SCAN", "program": "dft", "energy_above_hull_meV_per_atom": 29, "magnetic_order": "ferromagnetic"}, "notes_on_the_results": {"notes": ["Spin–orbit coupling is added to the collinear state by second variation. In r²SCAN the spin moments within atomic spheres are Ni 1.14, Rh1 0.51, Rh2 0.47, Pt1 0.33, Pt2 0.23, Pt3 0.26 μB. The magnetic atoms are taken to be those of Ni.", "The easiest direction is b. Spins along c cost 1.80 meV per magnetic atom more, and along a, the hardest, 3.19. The barrier between the first two is K = 1.69 MJ/m³, to within about 0.12 from the k-points and how they are summed.", "In meV per magnetic atom, the energy along c less that along b is made of +1.70 from spin–orbit coupling in second variation with smearing, +0.10 from removing the smearing and +0.00 from the dipolar fields between the atoms (without a sample's shape). Half the change in each element's spin–orbit energy is Ni −0.27, Rh −0.39, Pt +1.72. That splits what two elements cause together equally between them, and would add up to the first part if second order were exact. Here the shares add up to +1.06, which is far from it, so they are at best a rough guide to which element causes the anisotropy.", "Orbital moments are means over a site's atoms, projected on orthogonalised (Löwdin) atomic orbitals, in second variation, and positive where parallel to the atom's spin.", "The dipolar part is summed over the spin density of the run without spin–orbit coupling. It leaves out each atom's field on itself, taking an atom to be all the points that lie nearest to it.", "In its projected form, r²SCAN sees the spin density only along the direction that is being tested, so a tilt of the spins away from that direction has no exchange field. Symmetry lets the spins cant when they lie along some of these directions. The projected form leaves out the energy of that canting, which can exceed the whole anisotropy, and reverse its sign.", "By the DFT code's own check, second variation's spin–orbit part may be off even in sign, through terms of higher order in the coupling or too coarse a k-mesh.", "The finest k-mesh has 10,125 points. The directions' energies are summed on it by tetrahedra, which have no smearing but converge more slowly with the k-mesh. The density, the spin and orbital moments and the elements' shares have a Gaussian smearing of 0.1 eV. The PAW data and the cutoff, of 627 eV, are the defaults of the DFT code."]}, "run_times": {"this_property": ["r²SCAN single point (12 atoms, 375 k-points, spin-polarised): 1.7 min on 8 vCPUs (Intel Xeon).", "NumPy and SciPy, dipolar sum over the spin density: 10 s on 8 vCPUs (Intel Xeon).", "r²SCAN single point with force-theorem magnetic anisotropy, continued from the converged state, 2 runs (12 atoms, 375 k-points, spin-polarised): 9.7 min (3,000-point k-mesh for the non-self-consistent bands) and 20 min (10,125-point k-mesh for the non-self-consistent bands) on 8 vCPUs (Intel Xeon).", "Together these used 4.2 vCPU-hours."]}}